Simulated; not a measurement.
{"property": "migration barrier of a dopant or an impurity", "host": "LiTaO3", "host_structure": "rhombohedral", "guest": "Br", "defect": "interstitial Br", "charge": 1, "unpaired_electrons": 0, "choice_of_charge": "A rough first look in r²SCAN tried the charges +1 and −1. This one was taken as the lowest of those over part of the gap. It needn't be the stable one at a given Fermi level.", "definition": "The highest point of the lowest path that was found on which the guest can travel without end in at least one direction, counted from the defect's lowest form (a form is a relaxed local minimum), at a fixed charge and spin. As for diffusion in equilibrium, the path needn't pass through that form, though a guest that starts there has to get out of it first. The guest may take a host atom's site while that atom stays beside it (within 3.3 Å for the lowest form, unless the path has a lower one, and about 4.7 Å on the way, or 0.3 Å more in the larger cell). It leaves out the energy to form the defect, and any trapping at others.", "method": "Plane-wave PAW DFT in our DFT code, on the host's r²SCAN lattice, with the supercell fixed and all atoms free. Forms were relaxed from many starts and joined by climbing-image elastic bands, in r²SCAN at 420 eV, in 80 sites with one mean-value k-point. The search then went on from its low forms and hops in 250 sites with the Γ point. In all it took 178 relaxations and 114 bands in r²SCAN. r²SCAN's barrier is from single points on the deciding structures, at 520 eV with one mean-value k-point. HSE06's adds to each of those the change from r²SCAN to HSE06 in the 80-site cell, where both relaxed the forms and the bands. HSE06 had no search of its own. The barrier has no spin polarisation. Single points at 420 eV, with the searches' k-points, then tested the lowest form and the highest saddle against r²SCAN's triplet and, if that lay under 2.5 eV above, against a start with opposite spins. Warnings about magnetism can come from those. A charged cell has a uniform background, and no correction, which would nearly cancel in a barrier. There is no zero-point, thermal, spin–orbit or added dispersion term.", "known_errors": "Against measured barriers of interstitials, r²SCAN missed 13 in covalent semiconductors, mostly silicon, by 0.11 eV on average (at worst 0.75 too low); 5 of H, Li and He in TiO₂, SnO₂ and In₂O₃ by 0.42 eV on average (at worst 1.15 too low); and 10 loosely measured ones, most in nitrides, by 0.43 eV on average (at worst 1.15 too low). HSE06 did about as well. None was of a halogen or in HfO₂, ZrO₂ or Al₂O₃, and a measured barrier can include trapping or be along a harder direction. The search can miss a lower form or path. A second one, with other random starts and twice the effort, moved 3 of 97 barriers by over 0.1 eV. VASP, on the same structures, came within 0.02 eV of 18 r²SCAN barriers of closed-shell defects in hosts with a gap, on average, and 0.11 at worst.", "migration_barrier_eV": {"r2SCAN": 1.25, "HSE06": 1.24}, "r2SCAN_barrier_is_for_travel": "along [1 2 -1]", "directions": {"about": "These are r²SCAN's as relaxed, and those by extent count from form A. Directions and planes are in the conventional cell, and stand for their equivalents, which together may span more dimensions than one path does. All but the lowest had a lighter search, and so are upper bounds.", "r2SCAN_barriers_by_extent_of_travel_eV": {"along [1 2 -1]": 1.25, "in all three dimensions": 1.34}}, "path": {"about": "Structures and energies here are r²SCAN's as relaxed, before the final single points, and energies count from form A. A letter stands for all of a form's copies by symmetry, and a hop may be taken either way. Up to five of the lowest forms are listed, with those on the path. Other atoms than those named may lie well off their sites.", "forms": {"A": {"r2SCAN_energy_eV": 0.0, "is": "Br 0.9 Å from a site of Li, with a displaced Li atom 3.4 Å from it. Nearest to the guest are 2 O at 1.98 to 2.02 Å."}, "B": {"r2SCAN_energy_eV": 0.11, "is": "Br 0.9 Å from a site of Li, with a displaced Li atom 3.6 Å from it. Nearest to the guest are 2 O at 1.98 to 2.02 Å."}, "C": {"r2SCAN_energy_eV": 0.26, "is": "Br 0.8 Å from a site of Li, with a displaced Li atom 2.9 Å from it. Nearest to the guest are 2 O at 1.94 to 2.07 Å."}, "D": {"r2SCAN_energy_eV": 0.69, "is": "Br 0.4 Å from a site of O, with a displaced O atom 3.3 Å from it. Nearest to the guest are 1 Li at 2.29 Å, 2 Ta at 2.52 to 2.56 Å, 1 Li at 2.60 Å and 2 O at 2.74 to 2.84 Å."}, "E": {"r2SCAN_energy_eV": 0.73, "is": "Br 0.5 Å from a site of O, with a displaced O atom 2.9 Å from it. Nearest to the guest are 1 Li at 2.27 Å, 2 Ta at 2.53 to 2.55 Å and 1 Li at 2.65 Å."}, "F": {"r2SCAN_energy_eV": 0.81, "is": "Br 0.9 Å from a site of O, with a displaced O atom 1.9 Å from it. Nearest to the guest are 2 O at 1.90 to 2.09 Å and 1 Li at 2.37 Å."}, "G": {"r2SCAN_energy_eV": 0.81, "is": "Br 0.6 Å from a site of O, with a displaced O atom 2.7 Å from it. Nearest to the guest are 1 Li at 2.26 Å, 2 Ta at 2.51 to 2.58 Å, 1 Li at 2.61 Å and 1 O at 2.71 Å."}, "H": {"r2SCAN_energy_eV": 0.89, "is": "Br between the sites, with a displaced Li atom 2.3 Å from it. Nearest to the guest are 2 O at 1.92 to 2.00 Å and 1 Li at 2.33 Å."}, "I": {"r2SCAN_energy_eV": 0.99, "is": "Br between the sites. Nearest to the guest are 2 O at 1.89 to 2.05 Å and 1 Li at 2.31 Å."}}, "hops": [{"hop": 1, "between": ["A", "C"], "largest_moves": "Br by 0.9 Å", "r2SCAN_energies_along_it_eV": [0.0, 0.14, 0.3, 0.29, 0.26]}, {"hop": 2, "between": ["A", "I"], "largest_moves": "Li by 2.3 Å and Br by 1.2 Å", "r2SCAN_energies_along_it_eV": [0.0, 0.17, 0.53, 0.84, 1.02, 1.1, 1.25, 0.99], "is_the_highest": true}, {"hop": 3, "between": ["H", "I"], "largest_moves": "Li by 1.2 Å", "r2SCAN_energies_along_it_eV": [0.89, 0.95, 1.02, 1.01, 0.99]}, {"hop": 4, "between": ["F", "H"], "largest_moves": "Br by 1.1 Å", "r2SCAN_energies_along_it_eV": [0.81, 0.92, 1.08, 0.98, 0.89]}, {"hop": 5, "between": ["F", "B"], "largest_moves": "Li by 2.5 Å, Br by 1.3 Å and Li by 1.1 Å", "r2SCAN_energies_along_it_eV": [0.81, 0.87, 0.97, 0.85, 0.61, 0.5, 0.45, 0.38, 0.23, 0.11]}, {"hop": 6, "between": ["B", "A"], "largest_moves": "Br by 1.0 Å", "r2SCAN_energies_along_it_eV": [0.11, 0.2, 0.36, 0.16, 0.0]}], "a_sequence_of_hops_that_repeats": [1, 2, 3, 4, 5, 6, 1], "at_the_highest_saddle": "Nearest to the guest are 1 O at 1.81 Å and 1 Li at 2.25 Å."}, "r2SCAN_as_relaxed_by_sites_in_the_supercell_eV": {"80": 1.29, "250": 1.25, "80, for the larger cell's form and saddle": 1.29}, "structures": {"about": "The cells are the host's r²SCAN ones. The atoms are those within 4.5 Å of the guest, in Å from it, as r²SCAN relaxed them. The saddle needn't lie beside the lowest form.", "space_group": "R3c (161)", "conventional_cell_ang": [[5.137, 0.0, 0.0], [-2.568, 4.449, 0.0], [0.0, 0.0, 13.802]], "supercell_ang": [[0.0, 0.0, -13.802], [0.0, 14.829, 4.601], [12.842, 7.414, -4.601]], "lowest_form": ["Br 0.00 0.00 0.00", "O 1.90 0.54 -0.04", "O -1.55 -1.29 0.15", "Ta -0.08 -2.48 0.99", "O -1.23 2.44 0.03", "O 0.48 -1.13 2.48", "O 0.87 -0.87 -2.53", "O 1.55 -2.35 -0.03", "O -1.79 0.30 -2.39", "Ta 2.42 -1.07 -1.43", "O -1.85 0.72 2.29", "O 0.82 1.82 2.33", "O 0.55 1.96 -2.34", "Li 2.47 -0.96 1.70", "Ta -2.84 -0.96 -1.41", "Ta -0.22 0.48 3.29", "Li 2.37 1.96 -1.35", "Li -2.77 -1.01 1.71", "Ta 2.44 2.13 1.20", "O -3.42 0.52 -0.07", "O 1.39 3.23 -0.01", "Ta -2.82 2.01 0.95", "Ta -0.19 0.49 -3.65", "Ta -0.22 3.45 -1.37", "Li -0.27 3.47 1.62", "Li -0.20 -2.49 -3.03", "O -1.72 -2.66 2.33", "O -2.13 -2.48 -2.32", "O -0.79 -3.94 -0.01", "O 3.34 0.40 -2.31", "O 3.30 0.72 2.33", "O 3.96 -1.15 -0.04", "O -3.81 -2.28 -0.11", "O 0.74 -3.76 2.26"], "highest_saddle": ["Br 0.00 0.00 0.00", "O -0.18 1.68 0.66", "Li 1.22 -1.88 -0.28", "O -0.90 -1.05 -2.18", "O -0.40 -2.55 0.23", "Ta -2.12 0.69 1.34", "Ta 0.78 2.32 -1.22", "O -2.65 -0.86 0.27", "O -1.01 -0.54 2.58", "O 1.38 0.83 -2.33", "O 2.78 -0.87 0.21", "O 2.32 1.99 0.07", "O 1.70 0.52 2.49", "Ta -1.95 -2.30 -1.14", "Li 0.62 2.17 2.39", "O -0.94 2.38 -2.07", "O 1.71 -1.99 -2.08", "Li -1.87 0.69 -2.78", "Li -1.88 -2.29 1.85", "O -2.88 2.02 0.22", "Ta 3.28 0.71 1.14", "Ta 0.75 -0.74 -3.43", "O 1.29 -2.30 2.48", "Ta 0.68 -0.79 3.47", "O -1.40 2.09 2.71", "O 0.11 3.88 -0.04", "Ta 0.67 -3.87 1.24", "O 2.24 -3.46 0.17", "Li -1.85 3.67 -0.46", "Ta 3.45 -2.26 -1.20", "Li 3.25 -2.24 1.83", "O -3.79 0.66 -2.09", "Li 3.30 0.76 -2.80", "O -3.58 0.58 2.51", "O -0.32 0.52 -4.42"]}, "warnings_in_any_run_including_those_set_aside": {"cutoff_below_recommended": "The cutoff of 420 eV is below the recommended 500 eV.", "changed_orbitals": "An atom's p, d or f electrons moved to other orbitals or atoms between two SCF runs.", "neb_end_point": "The last end point is at least 0.063 eV higher than another geometry on the same side of the energy maximum, so the barrier from this end point is underestimated.", "lost_moment": "An atom or the cell lost its initial magnetic moment."}, "run_times": ["a first look at one charge, with several r²SCAN relaxations side by side, in our DFT code (81 atoms): 169 s on 16 vCPUs (AMD EPYC).", "a stretch of the search, which is many r²SCAN relaxations and elastic bands, in our DFT code, 4 runs (81 to 251 atoms): 679 to 6,654 s each on 16 vCPUs (AMD EPYC).", "r²SCAN single point, in our DFT code, 2 runs (81 atoms): 15 to 16 s each on 16 vCPUs (AMD EPYC).", "r²SCAN single point, at the higher cutoff and on the finer mesh, in our DFT code, 6 runs (251 atoms): 50 to 68 s each on 16 vCPUs (AMD EPYC).", "relaxations in r²SCAN and then in HSE06, in our DFT code, 2 runs (81 atoms): 70 to 85 s each on 16 vCPUs (AMD EPYC).", "elastic bands in r²SCAN and then in HSE06, with their ends' relaxations, in our DFT code, 4 runs (81 atoms): 250 to 460 s each on 16 vCPUs (AMD EPYC).", "HSE06 single point, in our DFT code (81 atoms): 31 s on 16 vCPUs (AMD EPYC).", "r²SCAN single points that test a closed shell against spin-polarised states, in our DFT code, 2 runs (81 to 251 atoms): 43 to 269 s each on 16 vCPUs (AMD EPYC).", "r²SCAN and HSE06 single points that test a closed shell against spin-polarised states, in our DFT code (81 atoms): 168 s on 16 vCPUs (AMD EPYC)."]}